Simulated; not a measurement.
{"series": "Single impacts of Ar at 35 eV on amorphous SiO₂, along the normal, aimed at a point 0.1 Å from the highest atom of the first element in the host's formula", "what_changes": "the surface's ending or coverage, and with it the atoms at the aim", "about": "These values are gathered from the members' own records, and the series may have further members that aren't given here. A pair of members is compared in the methods that have both. The methods disagree on it if two put it in opposite orders, each by more than any stated margin, and it's otherwise too close to tell if one is within that margin. Signs are counted likewise. A percentage is null where the mean size is within the margin. Agreement between methods doesn't show that they're right.", "quantities": [{"quantity": "the share of its energy that the projectile takes away, in %", "methods_and_checks": ["Each value is from one trajectory of a neutral atom into a slab at rest, by Born–Oppenheimer dynamics in VASP in the functional that is named. It hasn't been checked against measurements. The periodic cells are small, which can change what leaves and the damage. Such cells were tested against much larger ones with Ar, on a learned potential. Where either cell lost an atom off its top, both lost as many in about 70%. The counts of broken bonds differed by 28% of their mean. Bonds are judged by distance."], "members": [{"member": "a rearranged form of amorphous SiO₂ with F", "note": "In r²SCAN: The Ar is reflected, and keeps 3.99 eV (11.4% of its energy). Nothing else leaves within 234 fs. Once relaxed, atoms of the slab that have moved by over 1 Å: 1 Si, 1 O and 1 F (the deepest began 1.6 Å beneath the host's top). The furthest move is 7.20 Å. Bonds between its remaining atoms that are broken: 1 Si–F. New ones: 1 Si–O and 1 Si–F (1.71 to 1.80 Å).", "r²SCAN": 11.4}, {"member": "amorphous SiO₂ with 1.4 free OH per nm²", "note": "In r²SCAN: The Ar is reflected, and keeps 3.74 eV (10.7% of its energy). Nothing else leaves within 535 fs. Once relaxed, atoms of the slab that have moved by over 1 Å: 1 Si, 4 O and 2 H (the deepest began 1.0 Å beneath the host's top). The furthest move is 2.27 Å. Bonds between its remaining atoms that are broken: 1 Si–O. New ones: 1 Si–O (1.80 Å). Its own record lists a doubt.", "r²SCAN": 10.7}, {"member": "amorphous SiO₂ with 4.1 Si–CH₃ per nm²", "note": "In r²SCAN: The Ar is reflected, and keeps 3.52 eV (10.1% of its energy). Knocked off the top: CH₃. Once relaxed, atoms of the slab that have moved by over 1 Å: 1 Si and 6 H (the deepest began 0.4 Å beneath the host's top), of which 6 took a like atom's place (6 with no change of bonds, as when a group turns). The furthest move is 2.10 Å. Bonds between its remaining atoms that are broken: none. New ones: none. Its own record lists a doubt.", "r²SCAN": 10.1}]}, {"quantity": "the projectile's greatest depth beneath the top layer of Si atoms, in Å", "methods_and_checks": ["Each value is from one trajectory of a neutral atom into a slab at rest, by Born–Oppenheimer dynamics in VASP in the functional that is named. It hasn't been checked against measurements. That layer's height is the one above which the slab at rest has about one such atom per 30 Å²."], "members": [{"member": "a rearranged form of amorphous SiO₂ with F", "note": "Its highest Si, which is bonded to 3 O and 1 F, lies 1.1 Å above that layer, and its highest atom of any kind 2.3 Å.", "r²SCAN": -2.31}, {"member": "amorphous SiO₂ with 1.4 free OH per nm²", "note": "Its highest Si, which is bonded to 4 O, lies 0.7 Å above that layer, and its highest atom of any kind 1.8 Å. Its own record lists a doubt.", "r²SCAN": -1.91}, {"member": "amorphous SiO₂ with 4.1 Si–CH₃ per nm²", "note": "Its highest Si, which is bonded to 1 C and 3 O, lies 0.6 Å above that layer, and its highest atom of any kind 2.8 Å. Its own record lists a doubt.", "r²SCAN": -1.75}]}, {"quantity": "the greatest kinetic energy of any of the slab's atoms, in eV", "methods_and_checks": ["Each value is from one trajectory of a neutral atom into a slab at rest, by Born–Oppenheimer dynamics in VASP in the functional that is named. It hasn't been checked against measurements."], "members": [{"member": "a rearranged form of amorphous SiO₂ with F", "r²SCAN": 14.55}, {"member": "amorphous SiO₂ with 1.4 free OH per nm²", "note": "Its own record lists a doubt.", "r²SCAN": 7.66}, {"member": "amorphous SiO₂ with 4.1 Si–CH₃ per nm²", "note": "Its own record lists a doubt.", "r²SCAN": 7.33}]}, {"quantity": "the potential energy at the step with the greatest force on the projectile, in eV", "methods_and_checks": ["Single points in VASP on structures from one r²SCAN trajectory for each member, counted from the slab at rest and the projectile far away. All the methods share those structures, and what an impact leaves is partly chance, so their agreement doesn't make a jump between members a trend. No such energy has been checked against a measurement."], "members": [{"member": "a rearranged form of amorphous SiO₂ with F", "r²SCAN": 9.09, "r²SCAN+rVV10": 9.01, "PBEsol": 8.56, "RPBE": 9.33}, {"member": "amorphous SiO₂ with 1.4 free OH per nm²", "note": "Its own record lists a doubt.", "r²SCAN": 16.41, "r²SCAN+rVV10": 16.29, "PBEsol": 15.74, "RPBE": 16.98}, {"member": "amorphous SiO₂ with 4.1 Si–CH₃ per nm²", "note": "Its own record lists a doubt.", "r²SCAN": 17.63, "r²SCAN+rVV10": 17.48, "PBEsol": 16.92, "RPBE": 18.3}], "agreement": {"margin": 0.2, "all methods": {"on_each_member's_sign": {"agree": 3, "disagree": 0}, "on_each_pair's_order": {"agree": 3, "disagree": 0}}, "r²SCAN+rVV10 against r²SCAN": {"on_each_member's_sign": {"agree": 3, "disagree": 0}, "on_each_pair's_order": {"agree": 3, "disagree": 0}, "mean_difference": -0.117, "mean_absolute_difference_as_percent_of_the_mean_size": 0.8, "mean_absolute_difference_in_changes_between_members_as_percent_of_their_mean_size": 0.8}, "PBEsol against r²SCAN": {"on_each_member's_sign": {"agree": 3, "disagree": 0}, "on_each_pair's_order": {"agree": 3, "disagree": 0}, "mean_difference": -0.637, "mean_absolute_difference_as_percent_of_the_mean_size": 4.4, "mean_absolute_difference_in_changes_between_members_as_percent_of_their_mean_size": 2.1}, "RPBE against r²SCAN": {"on_each_member's_sign": {"agree": 3, "disagree": 0}, "on_each_pair's_order": {"agree": 3, "disagree": 0}, "mean_difference": 0.493, "mean_absolute_difference_as_percent_of_the_mean_size": 3.4, "mean_absolute_difference_in_changes_between_members_as_percent_of_their_mean_size": 5.0}}}, {"quantity": "the lasting energy of the relaxed slab and of all that left it, in eV", "methods_and_checks": ["Single points in VASP on structures from one r²SCAN trajectory for each member, counted from the slab at rest and the projectile far away. All the methods share those structures, and what an impact leaves is partly chance, so their agreement doesn't make a jump between members a trend. No such energy has been checked against a measurement. The periodic cells are small, which can change what leaves and the damage. Such cells were tested against much larger ones with Ar, on a learned potential. Where either cell lost an atom off its top, both lost as many in about 70%. The counts of broken bonds differed by 28% of their mean. Bonds are judged by distance."], "members": [{"member": "a rearranged form of amorphous SiO₂ with F", "r²SCAN": 3.96, "r²SCAN+rVV10": 3.89, "PBEsol": 3.51, "RPBE": 3.66}, {"member": "amorphous SiO₂ with 1.4 free OH per nm²", "note": "Its own record lists a doubt.", "r²SCAN": 2.65, "r²SCAN+rVV10": 2.57, "PBEsol": 2.66, "RPBE": 2.92}, {"member": "amorphous SiO₂ with 4.1 Si–CH₃ per nm²", "note": "Its own record lists a doubt.", "r²SCAN": 3.86, "r²SCAN+rVV10": 3.92, "PBEsol": 4.18, "RPBE": 3.58}], "agreement": {"margin": 0.3, "all methods": {"on_each_member's_sign": {"agree": 3, "disagree": 0}, "on_each_pair's_order": {"agree": 2, "disagree": 0, "too_close_to_tell": 1}}, "r²SCAN+rVV10 against r²SCAN": {"on_each_member's_sign": {"agree": 3, "disagree": 0}, "on_each_pair's_order": {"agree": 2, "disagree": 0, "too_close_to_tell": 1}, "mean_difference": -0.03, "mean_absolute_difference_as_percent_of_the_mean_size": 2.0, "mean_absolute_difference_in_changes_between_members_as_percent_of_their_mean_size": 10.7}, "PBEsol against r²SCAN": {"on_each_member's_sign": {"agree": 3, "disagree": 0}, "on_each_pair's_order": {"agree": 2, "disagree": 0, "too_close_to_tell": 1}, "mean_difference": -0.04, "mean_absolute_difference_as_percent_of_the_mean_size": 7.4, "mean_absolute_difference_in_changes_between_members_as_percent_of_their_mean_size": 58.8}, "RPBE against r²SCAN": {"on_each_member's_sign": {"agree": 3, "disagree": 0}, "on_each_pair's_order": {"agree": 2, "disagree": 0, "too_close_to_tell": 1}, "mean_difference": -0.103, "mean_absolute_difference_as_percent_of_the_mean_size": 8.1, "mean_absolute_difference_in_changes_between_members_as_percent_of_their_mean_size": 43.5}}}]}